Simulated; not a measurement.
{"material": "amorphous Sc₀.₇Tm₀.₃O₁.₅ on 4H-SiC", "family": "amorphous insulators on GaN and silicon carbide", "design": {"channel": "4H-SiC", "host": "Sc", "guest": "Tm", "share": 0.3, "nitrogen": 0}, "what": "one cell of amorphous Sc₀.₇Tm₀.₃O₁.₅", "formula": "Sc28Tm12O60", "method": "Quenched from the melt with the learned potential PET-MAD, which also gave the vibrations, and relaxed with its cell in r²SCAN (our DFT code). The gap with vibrations is from one snapshot, so its difference from the gap at rest is noisy. A gap is at Γ. It passes over one filled level for every 20 anions, and up to as many empty ones that are spread over fewer than ten atoms. Our DFT code is version 0.2.0, and VASP is version 6.6.1, in our patched build r10. PET-MAD gives forces in two ways, as the gradient of its energy and by a quicker direct prediction, which needn't agree with it. This cell was quenched with the gradient, and the glasses in the method's own check against measurements with the direct forces. The optical permittivity is from r²SCAN in VASP.", "check_against_measurements": {"summary": "Barriers for holes were compared with 18 photoemission values from three groups, mostly of simple oxides on GaN. A change of insulator within one group's values was 0.63 eV off, against 1.03 eV for predicting no change, but among the metal oxides alone it was hardly better than predicting no change. Barriers for electrons failed the same check (1.6 eV off, no better than no change), and oxynitrides, the interface's own dipole and the other properties are unchecked.", "properties": {"barrier for holes": {"bar": "missed, with an error in a change of 0.63 eV, where 0.5 was allowed and predicting no change gives 1.03", "least_change_taken_as_resolved": "0.65 eV"}}, "failed": {"barrier for electrons": "an error in a change of 1.63 eV, against a bar of 0.50 and 1.60 for predicting no change"}}, "known_limit": "Against 12 measured cases on GaN and SiC, ten of this method's conduction edges were within about 0.8 eV, as often high as low. MgO's was about 3 eV too low, and that of an oxide of Al and Ti 1.5 eV too high. So a change in the barrier for electrons between insulators was no better than predicting none. Where our DFT code holds a lanthanide's 4f shell in the core, it uses pslibrary's PAW files with an added f projector. That projector was set by agreement with VASP, so a repeat in VASP isn't wholly independent.", "caveats": ["The learned potential treated Tm as Lu. DFT has Tm with its 4f shell in the core, so the edges leave out any 4f levels.", "By our own rule, a cell is partly crystallised if its cations' strongest Bragg peak is over half a perfect crystal's. Glassy ones have 0.15 to 0.4 of it, and some lie between.", "The hybrid's gaps of these glasses can miss those of real films by about 2 eV either way. Silica's is 9.9 eV against a measured 8.9 (Afanas'ev and Stesmans, 2000), and MgO's barriers on GaN are 2.3 eV for holes and 0.1 for electrons, against a measured 1.2 and 2.8 (Supardan and colleagues, 2019)."], "quench_ps": 15.0, "partly_crystallised": false, "density_g_cm3": 5.357, "optical_permittivity_zz": 3.914, "gap_ev": {"r2scan": 4.451, "hse06": 5.623, "dielectric_dependent_pbe0": 6.427, "dielectric_dependent_pbe0_with_vibrations": 6.239}, "cations": {"Sc": {"anions_around": 5.643, "median_bond_angstrom": 2.111}, "Tm": {"anions_around": 6.167, "median_bond_angstrom": 2.229}}, "largest_force_left_ev_angstrom": 0.013, "structure_from_learned_potential": {"lattice_angstrom": [[10.959, 0.0, 0.0], [0.0, 10.959, 0.0], [0.0, 0.0, 10.959]], "sites_fractional": [["Tm", 0.3919, 0.5615, 0.6107], ["Tm", 0.9827, 0.7212, 0.6729], ["O", 0.3572, 0.1686, 0.4715], ["Sc", 0.8743, 0.2517, 0.7231], ["Sc", 0.0885, 0.1527, 0.927], ["O", 0.9733, 0.3825, 0.7984], ["Tm", 0.5893, 0.5506, 0.3551], ["Sc", 0.9896, 0.8379, 0.9903], ["O", 0.6191, 0.6782, 0.7885], ["O", 0.0587, 0.5594, 0.5863], ["Sc", 0.3029, 0.7919, 0.3628], ["O", 0.0672, 0.0792, 0.5133], ["Tm", 0.6679, 0.2758, 0.5105], ["Sc", 0.1663, 0.3026, 0.1696], ["O", 0.036, 0.2505, 0.2868], ["O", 0.6114, 0.0064, 0.1269], ["O", 0.9953, 0.5312, 0.3316], ["Tm", 0.4655, 0.8304, 0.7704], ["O", 0.8189, 0.6386, 0.6039], ["O", 0.456, 0.4085, 0.7466], ["Sc", 0.6661, 0.0394, 0.6992], ["Sc", 0.3874, 0.2798, 0.6147], ["Tm", 0.5129, 0.8341, 0.1501], ["O", 0.7159, 0.4723, 0.2057], ["O", 0.2595, 0.4191, 0.5601], ["O", 0.6443, 0.4432, 0.9444], ["O", 0.5632, 0.6375, 0.5424], ["O", 0.9255, 0.5238, 0.081], ["Sc", 0.1757, 0.5334, 0.4224], ["O", 0.8351, 0.9328, 0.9749], ["Sc", 0.4706, 0.0066, 0.4789], ["O", 0.9171, 0.8377, 0.4968], ["Sc", 0.5556, 0.6015, 0.9432], ["O", 0.2865, 0.1789, 0.2363], ["Sc", 0.7478, 0.8075, 0.8628], ["Sc", 0.34, 0.5413, 0.1792], ["Sc", 0.3335, 0.3431, 0.8884], ["Tm", 0.7159, 0.7891, 0.5171], ["O", 0.4172, 0.753, 0.9639], ["Sc", 0.0324, 0.4473, 0.9534], ["O", 0.2577, 0.4132, 0.2997], ["O", 0.0131, 0.2839, 0.0386], ["Tm", 0.4145, 0.1249, 0.0977], ["Sc", 0.965, 0.8814, 0.3249], ["Sc", 0.6959, 0.1121, 0.2657], ["Sc", 0.7143, 0.0641, 0.9856], ["O", 0.9494, 0.7697, 0.1672], ["O", 0.5324, 0.2154, 0.2251], ["O", 0.2942, 0.9437, 0.5204], ["O", 0.5444, 0.1814, 0.6643], ["O", 0.6618, 0.7212, 0.0376], ["O", 0.9169, 0.7242, 0.861], ["O", 0.7377, 0.1676, 0.8312], ["O", 0.1924, 0.4685, 0.8352], ["O", 0.6192, 0.0982, 0.4287], ["O", 0.7124, 0.7156, 0.3311], ["O", 0.247, 0.2253, 0.0027], ["Sc", 0.9048, 0.4953, 0.4882], ["Sc", 0.0677, 0.6188, 0.1699], ["O", 0.2102, 0.6512, 0.2695], ["O", 0.8695, 0.0318, 0.3148], ["Sc", 0.9356, 0.1832, 0.4237], ["O", 0.5634, 0.9054, 0.6058], ["O", 0.1041, 0.9834, 0.9839], ["O", 0.4503, 0.9045, 0.3338], ["O", 0.7259, 0.4672, 0.4755], ["Tm", 0.2078, 0.067, 0.3808], ["Tm", 0.787, 0.6484, 0.1619], ["O", 0.7948, 0.8898, 0.6956], ["O", 0.0748, 0.8863, 0.6986], ["O", 0.9655, 0.3302, 0.5552], ["O", 0.7882, 0.2643, 0.3495], ["O", 0.6128, 0.9478, 0.857], ["O", 0.3943, 0.5066, 0.9906], ["O", 0.4813, 0.4377, 0.2246], ["O", 0.3395, 0.6788, 0.749], ["O", 0.7231, 0.3671, 0.6895], ["O", 0.4965, 0.3812, 0.4796], ["Sc", 0.678, 0.5418, 0.6522], ["Sc", 0.1139, 0.3944, 0.673], ["O", 0.748, 0.2207, 0.1027], ["O", 0.2508, 0.2342, 0.738], ["O", 0.0101, 0.1218, 0.7635], ["O", 0.4945, 0.2485, 0.9635], ["Sc", 0.9403, 0.9883, 0.6267], ["O", 0.449, 0.6749, 0.2484], ["Sc", 0.2642, 0.8852, 0.9731], ["Sc", 0.6045, 0.3051, 0.8198], ["Tm", 0.2059, 0.0264, 0.6757], ["Sc", 0.2744, 0.6201, 0.9065], ["O", 0.1463, 0.8968, 0.3161], ["O", 0.152, 0.7293, 0.9968], ["O", 0.2911, 0.6597, 0.4848], ["O", 0.812, 0.1298, 0.5898], ["Sc", 0.4059, 0.2992, 0.3337], ["O", 0.3229, 0.956, 0.815], ["O", 0.3572, 0.9445, 0.107], ["Tm", 0.8769, 0.3453, 0.1874], ["Sc", 0.6022, 0.3526, 0.107], ["O", 0.1692, 0.4828, 0.0855]]}, "structure_after_r2scan": {"lattice_angstrom": [[11.111, 0.15, 0.062], [0.15, 10.896, -0.036], [0.062, -0.036, 10.874]], "sites_fractional": [["Tm", 0.3953, 0.5554, 0.6048], ["Tm", 0.9786, 0.7159, 0.6727], ["O", 0.3564, 0.1692, 0.4722], ["Sc", 0.8752, 0.2464, 0.723], ["Sc", 0.0909, 0.1694, 0.9152], ["O", 0.9946, 0.3451, 0.8159], ["Tm", 0.5897, 0.5544, 0.3529], ["Sc", 0.9921, 0.8445, 0.9866], ["O", 0.6222, 0.6788, 0.7885], ["O", 0.054, 0.5502, 0.5868], ["Sc", 0.3015, 0.7946, 0.3655], ["O", 0.0621, 0.0646, 0.5082], ["Tm", 0.6674, 0.2755, 0.5114], ["Sc", 0.1684, 0.3028, 0.1736], ["O", 0.0528, 0.2308, 0.2976], ["O", 0.6069, 0.0097, 0.1263], ["O", 0.995, 0.5199, 0.3308], ["Tm", 0.4689, 0.8319, 0.767], ["O", 0.8183, 0.6351, 0.6028], ["O", 0.4497, 0.4048, 0.7494], ["Sc", 0.6673, 0.0386, 0.6976], ["Sc", 0.3848, 0.275, 0.6197], ["Tm", 0.5077, 0.8365, 0.1465], ["O", 0.7164, 0.476, 0.2028], ["O", 0.2596, 0.4153, 0.5612], ["O", 0.6394, 0.4454, 0.9431], ["O", 0.5632, 0.6405, 0.5422], ["O", 0.9251, 0.5251, 0.0821], ["Sc", 0.1737, 0.5333, 0.427], ["O", 0.831, 0.9294, 0.9774], ["Sc", 0.4693, 0.0073, 0.4753], ["O", 0.9185, 0.8296, 0.4937], ["Sc", 0.5507, 0.606, 0.9419], ["O", 0.2963, 0.1857, 0.2364], ["Sc", 0.748, 0.8045, 0.8646], ["Sc", 0.3359, 0.5461, 0.1814], ["Sc", 0.3347, 0.3508, 0.8952], ["Tm", 0.7178, 0.7889, 0.5144], ["O", 0.4162, 0.7562, 0.9636], ["Sc", 0.0376, 0.4504, 0.9577], ["O", 0.2594, 0.4165, 0.3014], ["O", 0.019, 0.2878, 0.0509], ["Tm", 0.4229, 0.1284, 0.0988], ["Sc", 0.9739, 0.884, 0.3262], ["Sc", 0.6977, 0.1122, 0.2651], ["Sc", 0.7121, 0.0635, 0.9845], ["O", 0.9501, 0.7722, 0.1684], ["O", 0.5373, 0.2217, 0.2277], ["O", 0.295, 0.9425, 0.5166], ["O", 0.5466, 0.1837, 0.6653], ["O", 0.6572, 0.7226, 0.0358], ["O", 0.9174, 0.7207, 0.8647], ["O", 0.7364, 0.166, 0.8302], ["O", 0.189, 0.4767, 0.8336], ["O", 0.6184, 0.0983, 0.4279], ["O", 0.7056, 0.7164, 0.3278], ["O", 0.2484, 0.2305, 0.0018], ["Sc", 0.9035, 0.4881, 0.4893], ["Sc", 0.0627, 0.617, 0.1768], ["O", 0.2018, 0.6546, 0.2748], ["O", 0.8672, 0.0288, 0.3137], ["Sc", 0.9356, 0.1755, 0.4247], ["O", 0.5668, 0.9074, 0.6029], ["O", 0.1006, 0.9946, 0.9744], ["O", 0.4456, 0.9095, 0.3288], ["O", 0.7251, 0.4662, 0.4739], ["Tm", 0.2064, 0.0752, 0.3737], ["Tm", 0.787, 0.6543, 0.1578], ["O", 0.7965, 0.8845, 0.6953], ["O", 0.075, 0.8758, 0.698], ["O", 0.9631, 0.3244, 0.5621], ["O", 0.7919, 0.2631, 0.3498], ["O", 0.6136, 0.9485, 0.8564], ["O", 0.3896, 0.5107, 0.9915], ["O", 0.4807, 0.4438, 0.226], ["O", 0.3527, 0.6763, 0.7481], ["O", 0.7252, 0.3683, 0.6916], ["O", 0.4951, 0.3841, 0.4854], ["Sc", 0.6783, 0.5441, 0.6511], ["Sc", 0.1177, 0.3856, 0.6761], ["O", 0.7493, 0.2221, 0.1022], ["O", 0.2417, 0.2327, 0.7388], ["O", 0.0078, 0.1094, 0.7561], ["O", 0.4956, 0.2533, 0.9645], ["Sc", 0.9397, 0.9826, 0.6279], ["O", 0.4395, 0.6807, 0.2497], ["Sc", 0.2605, 0.895, 0.972], ["Sc", 0.6026, 0.3059, 0.8187], ["Tm", 0.1988, 0.0176, 0.6734], ["Sc", 0.2749, 0.628, 0.9022], ["O", 0.1515, 0.9029, 0.3092], ["O", 0.1538, 0.7387, 0.993], ["O", 0.2872, 0.6577, 0.4877], ["O", 0.8111, 0.1254, 0.5893], ["Sc", 0.4077, 0.304, 0.3371], ["O", 0.322, 0.955, 0.8099], ["O", 0.3566, 0.9523, 0.1023], ["Tm", 0.8759, 0.3453, 0.1873], ["Sc", 0.6033, 0.3563, 0.1081], ["O", 0.1681, 0.4851, 0.0873]]}, "run_times": ["r²SCAN and HSE06 on the channel's crystal in our DFT code (8 atoms): 8 s on 16 vCPUs (Intel Xeon).", "melt and quench of the insulator on the channel with PET-MAD, 10 runs (280 atoms): 1,234 to 3,355 s each on 16 vCPUs (AMD EPYC).", "r²SCAN relaxation of the stack in our DFT code, 10 runs (376 atoms): 330 to 681 s each on 16 vCPUs (Intel Xeon).", "melt, quench and vibrations of the glass with PET-MAD, on its energy's gradient, 6 runs (100 atoms): 2,823 to 3,240 s each on 4 vCPUs (AMD EPYC).", "r²SCAN relaxation of the glass in our DFT code, 6 runs (100 atoms): 106 to 301 s each on 16 vCPUs (AMD EPYC, Intel Xeon).", "levels of the glass in our DFT code, once with HSE06 and twice with dielectric-dependent PBE0, 6 runs (100 atoms): 223 to 428 s each on 16 vCPUs (AMD EPYC, Intel Xeon)."]}